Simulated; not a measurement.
{"formula": "AgMn3O8", "space_group": "C2/m", "property": "magnetic moments under pressure", "method": {"name": "r²SCAN+U (U = 1.7 eV on Mn), from cells of slightly less and more volume with the shape and atoms relaxed, at 0 K", "program": "dft", "known_error": "In our tests of r²SCAN on three strongly magnetic metals, the net moment's fall with pressure was within 12% of the measured one in two of them, but three times too small in YFe₂, and in 29 crystals whose d ln m/d ln V was 1 or more, another meta-GGA found no magnetic order in half, and typically differed by a factor of two in the rest."}, "notes": ["The remaining notes are on the crystal's structure and ground state.", "r²SCAN+U can choose the wrong magnetic order, or give one to a crystal that really has none."], "caution": "The crystal's structure or ground state is in some doubt; see the notes after the results.", "structure": {"cell": {"a": 8.058, "b": 5.51, "c": 6.746, "beta": 91.73}, "sites": [["Ag", "2a", 0, 0, 0], ["Mn", "2c", 0, 0, 0.5], ["Mn", "4i", 0.36, 0, 0.2759], ["O", "4i", 0.2314, 0, 0.4681], ["O", "4i", 0.2563, 0, 0.0643], ["O", "8j", 0.0254, 0.2405, 0.7065]], "relaxed_in": "r²SCAN+U (U = 1.7 eV on Mn)", "starting_structure": "a guess, made by putting other elements into another crystal's structure, and relaxing or resizing it with learned potentials"}, "values": {"log_moment_slope_with_log_volume": -0.02, "hydrostatic_bulk_modulus_GPa": 56.1}, "ground_state": {"method": "r²SCAN+U", "program": "dft", "energy_above_hull_meV_per_atom": 238, "magnetic_order": "ferrimagnetic", "kind_of_order_is_decided_in_this_method": false}, "notes_on_the_results": {"notes": ["With 2% less and more volume (steps of 0.02 in ln V), and the shape and atoms relaxed, in the same magnetic order, the pressure changes by +1.17 and −1.07 GPa, which is a bulk modulus of 56.1 GPa. Each 1% of volume changes a by 0.53%, b by 0.01% and c by 0.48%, and the angles too.", "The integral of the spin density's size, which is 0.70 μB per atom, changes by +0.03% when squeezed and by −0.03% when stretched, so d ln m/d ln V is −0.02. The net moment doesn't change.", "The remaining notes are on the crystal's structure and ground state.", "The magnetic order is undecided, since the lowest states are too close to rank with confidence.", "The gap depends on the order: in r²SCAN+U and on the same k-points, another state, with opposed spins and no net moment, has a gap of 0.21 eV.", "The crystal comes out as a metal with its U, which suits insulators: a U favours moments, and an order of charges or orbitals that would open a gap can be missed."]}, "run_times": {"this_property": ["r²SCAN+U relaxation in a fixed cell, 9 runs (12 atoms, 576 k-points, spin-polarised): from 25 s (2 steps) to 56 s (3 steps) on 16 vCPUs (AMD EPYC), summing to 6.0 min."]}}